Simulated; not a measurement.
{"formula": "Ni2Si", "space_group": "P-62m", "property": "electric field gradients and quadrupole couplings", "method": {"name": "r²SCAN", "program": "our DFT code", "known_error": "In our tests on 74 crystals, 83 quadrupole couplings of various elements lay typically 10% from the measured ones, and within 25% four times in five, though small ones can be far off."}, "notes": ["The gradients are for atoms at rest. Vzz is the tensor's principal value of largest size. A coupling is the size of eQVzz/h, for the isotope's tabulated quadrupole moment Q (Stone, IAEA, INDC(NDS)-0833, 2021). A site's number counts its element's sites in the structure's order."], "caution": "Some of these results are doubtful; see the notes after them.", "values": {"sites": {"Ni1": {"Vzz_1e21_V_per_m2": 2.45, "asymmetry": 0.3, "Vzz_axis": "at right angles to c", "isotope": "61Ni", "quadrupole_coupling_size_MHz": 9.58, "highest_NQR_line_MHz": 4.86}, "Ni2": {"Vzz_1e21_V_per_m2": 3.2, "asymmetry": 0.8, "Vzz_axis": "at right angles to c", "isotope": "61Ni", "quadrupole_coupling_size_MHz": 12.6, "highest_NQR_line_MHz": 6.91}, "Si1": {"Vzz_1e21_V_per_m2": 2.66, "asymmetry": 0.0}, "Si2": {"Vzz_1e21_V_per_m2": 4.62, "asymmetry": 0.0}}}, "structure": {"cell": {"a": 6.357, "c": 2.757}, "sites": [["Ni", "3f", 0.3764, 0, 0], ["Ni", "3g", 0.714, 0, 0.5], ["Si", "1a", 0, 0, 0], ["Si", "2d", "1/3", "2/3", 0.5]], "relaxed_in": "r²SCAN", "starting_structure": "a calculated one from the Open Quantum Materials Database"}, "ground_state": {"method": "r²SCAN", "program": "our DFT code", "energy_above_hull_meV_per_atom": 0, "magnetic_order": "none"}, "notes_on_the_results": {"notes": ["By Löwdin's projections, Ni1's d orbitals hold 8.92 electrons, and dxy + dx²−y² − (dxz + dyz)/2 − dz² is +0.03, with z along the axis of Vzz; Ni2's d orbitals hold 8.94 electrons, and dxy + dx²−y² − (dxz + dyz)/2 − dz² is +0.07, with z along the axis of Vzz. These counts move charge from anions to cations, so they compare only between sites with like neighbours, and to about 0.03 electron. A positive imbalance makes Vzz more positive, but uneven p orbitals, which aren't counted, often outweigh it.", "The gradient at Ni1 and Ni2 is less sure than the known error says. In our repeats of gradients over 0.3 × 10²¹ V/m² that passed our other checks, our DFT code's and VASP's sizes differed by over a quarter at 17 of 48 sites of Ni and 12 of 44 of Ir, against 4% of all others.", "At Si1 and Si2, a coarser mesh of k-points may change the gradient by up to a quarter, or by 0.04 × 10²¹ V/m² where it is small.", "Where the asymmetry is near 1, Vzz's sign and axis say little."]}, "run_times": {"this_property": ["Our DFT code, r²SCAN single point with electric field gradients (9 atoms, 5,070 k-points): 18 s on 16 vCPUs (AMD EPYC).", "Our DFT code, r²SCAN single point with electric field gradients (9 atoms, 2,300 k-points): 46 s on 4 vCPUs (AMD EPYC).", "Our DFT code, r²SCAN single point (9 atoms, 1,152 k-points): 36 s on 4 vCPUs (AMD EPYC).", "Together these used 10 vCPU-minutes."]}}